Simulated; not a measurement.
{"formula": "HfZrCo2", "space_group": "Cmcm", "property": "magnetic ground state among collinear orders", "method": {"name": "r²SCAN", "program": "dft", "known_error": "On metals of V to Ni other than oxides and halides in our tests, it told rightly whether a magnet has a net moment or is an antiferromagnet in 82 of 96, made strong magnets' net moments 14% too large on average, and gave moments to 13 of 22 that have no magnetic order. Its competing phases and elements may have used any of our builds. Put on one zero, their energies agreed within 0.13 meV per atom in nine of ten, but about one magnetic run in fifty ended in another state."}, "notes": ["The moments are spins alone, and a site's is that within a sphere whose radius is about 0.4 of its atom's shortest bond.", "The values with spin–orbit coupling rest on a further run, with no atom moved and the spins started along c. All the others leave it out.", "The polarisation is averaged over about 0.1 eV.", "Moments that are too large can reverse the polarisation's sign, as they do in iron.", "r²SCAN puts the magnetic metals Cr, Fe and Co too low in energy beside many of their compounds, so one that has been made can seem unstable, most of all where that element is among its competing phases.", "In our tests r²SCAN made most magnetic metals' net moments too large, a few by over half. A weak moment can be several times too large, and even a large one may not be real."], "caution": "Some of these results are doubtful; see the notes after them.", "values": {"magnetic_order": "ferromagnetic", "kind_of_order_is_decided_in_this_method": true, "net_moment_μB_per_formula_unit": 1.95, "magnetisation_T": 0.35, "site_moments_μB": {"Hf": -0.2, "Zr": -0.2, "Co": 1.47}, "spin_polarisation_at_fermi_level_percent": 58, "with_spin_orbit": {"sizes_of_spin_moments_μB": {"Hf": 0.2, "Zr": 0.21, "Co": 1.47}, "net_spin_moment_μB_per_formula_unit": 1.92}, "without_it_on_the_same_k_points": {"sizes_of_spin_moments_μB": {"Hf": 0.2, "Zr": 0.21, "Co": 1.46}, "net_spin_moment_μB_per_formula_unit": 1.88}, "list_of_orders": [{"order": "parallel spins", "energy_meV_per_magnetic_atom": 0}, {"order": "spins opposed in none of the Co–Co pairs at 3.16 Å, half at 3.19 Å and none at 4.49 Å", "energy_meV_per_magnetic_atom": 76}, {"order": "spins opposed in none of the Co–Co pairs at 3.16 Å, half at 3.19 Å and half at 4.49 Å", "energy_meV_per_magnetic_atom": 77}, {"order": "spins opposed in none of the Co–Co pairs at 3.16 Å, half at 3.19 Å and all at 4.49 Å", "energy_meV_per_magnetic_atom": 79}, {"order": "spins opposed in all of the Co–Co pairs at 3.16 Å, 1/4 at 3.19 Å and all at 4.49 Å", "energy_meV_per_magnetic_atom": 80}]}, "structure": {"cell": {"a": 6.386, "b": 9.018, "c": 4.507}, "sites": [["Hf", "4c", 0, 0.1235, 0.25], ["Zr", "4c", 0, 0.6265, 0.25], ["Co", "8g", 0.2477, 0.8751, 0.25]], "relaxed_in": "r²SCAN", "starting_structure": "a calculated one from the Alexandria database"}, "ground_state": {"method": "r²SCAN", "program": "dft", "energy_above_hull_meV_per_atom": 2}, "notes_on_the_results": {"notes": ["By their coarse meshes of k-points, the list's energies can be several meV off.", "This is the lowest state found from 14 collinear starts. The list's distances and energies, per Co, are from rougher runs with fewer k-points, on the structure relaxed from parallel spins. With the two compared states relaxed and with the full k-points, the best other state of short period (spins opposed in none of the pairs at 3.16 Å, half at 3.19 Å and half at 4.49 Å) lies 89 meV per Co higher. An order that turns over less often, as with two layers up and two down, or unevenly, as with one spin in four, lies closer to parallel spins, at +60 meV per Co with the full k-points, but isn't counted as the best other state. At least one more order whose period is longer than the shortest in its direction lies closer too, and isn't counted either. The list leaves out further states, from +88 up."]}}